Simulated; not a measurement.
{"formula": "Ba2TiO4", "space_group": "P2_1/c", "property": "relaxed structure and ground state", "method": {"name": "PBE0", "program": "dft", "in_general": "The crystal is relaxed with density functional theory in a plane-wave PAW code, using PBE0, a hybrid functional with a quarter of exact exchange, with spin. DFT starts from a learned potential's guess (PET-MAD or PET-OMat) where that lies near the starting structure, and from the starting structure too where the guess goes far. A few collinear magnetic orders are tried wherever a moment survives, and the relaxation keeps the starting symmetry unless such an order lowers it. All this is at 0 K, for perfectly ordered crystals, without zero-point energy, spin–orbit coupling, a Hubbard U or long-range dispersion forces. Here r²SCAN relaxes each crystal first and searches its magnetic orders. PBE0 then relaxes it again on a coarser k-mesh, and its energy is corrected to the usual mesh by the change that r²SCAN shows between the two. In HSE06, where we tested it, that leaves an error of about 2 meV per atom in an insulator, and up to 20 in a metal. Where both functionals give a crystal no moments and a gap of over 0.15 eV, and r²SCAN shows that the coarser mesh displaces its structure, that is corrected in the same way."}, "values": {"volume_Å3_per_atom": 17.78, "density_g_per_cm3": 5.16, "band_gap_eV": 6.5, "least_direct_gap_eV": 6.62, "magnetic_order": "none"}, "structure": {"cell": {"a": 6.161, "b": 7.672, "c": 11.864, "beta": 117.4}, "sites": [["Ba", "4e", 0.0239, -0.0031, 0.2998], ["Ba", "4e", 0.3048, 0.1617, 0.0728], ["Ti", "4e", 0.3446, 0.7194, 0.0834], ["O", "4e", 0.1436, 0.6767, 0.6372], ["O", "4e", 0.2655, 0.6805, 0.4303], ["O", "4e", 0.2763, 0.0078, 0.5629], ["O", "4e", 0.334, 0.2445, 0.8093]], "relaxed_in": "PBE0", "starting_structure": "a measured one from the Crystallography Open Database", "before_relaxation": {"space_group": "P2_1/c", "cell": {"a": 6.096, "b": 7.681, "c": 11.902, "beta": 117.77}, "sites": [["Ba", "4e", 0.0285, 0.0002, 0.3006], ["Ba", "4e", 0.31, 0.1588, 0.0754], ["Ti", "4e", 0.3413, 0.7202, 0.0824], ["O", "4e", 0.1445, 0.6757, 0.6396], ["O", "4e", 0.2505, 0.6801, 0.4267], ["O", "4e", 0.2872, 0.0066, 0.569], ["O", "4e", 0.3333, 0.2366, 0.8143]]}}, "measured": ["Measured at an unlisted temperature: a = 6.096 Å, b = 7.681 Å, c = 11.902 Å and β = 117.77° (Wu and Brown, Acta Crystallographica B 29, 2009, 1973; COD 2107242). The relaxed volume is 1.0% larger. In the measured cell, the relaxed fractional coordinates put every atom within 0.09 Å of its measured place."], "notes_on_the_results": {"notes": ["Relaxed Ba₂TiO₄: space group P2_1/c, 28 atoms in the primitive cell, 17.78 Å³ per atom, 5.16 g/cm³", "Neighbours: Ba1 has 8 O at 2.71 to 2.98 Å. Ba2 has 7 O at 2.54 to 3.28 Å [1 more O at 3.50 Å]. Ti has 4 O (1 at 1.78 and 3 at 1.82 Å) [TiO₄ tetrahedron, angles 105 to 113°]. O1 and O2 have 1 Ti at 1.82 Å and 4 Ba at 2.67 to 3.07 Å. O3 has 1 Ti at 1.78 Å and 3 Ba (1 at 2.54, 1 at 2.78 and 1 at 2.98 Å). O4 has 1 Ti at 1.82 Å and 4 Ba (3 at 2.71 to 2.82 and 1 at 3.28 Å). The shortest Ba–Ti distance is 3.40 Å and Ba–Ba 3.90 Å.", "Formation energy: −3.152 eV per atom, from bcc Ba (space group Im-3m), ω-Ti (space group P6/mmm; PBE0 puts this form 12 meV per atom lower than hcp Ti) and O₂ molecules.", "Magnetism: no moments.", "r²SCAN had relaxed the crystal to 17.77 Å³ per atom.", "Band gap (PBE0): 6.50 eV, indirect, from the zone-boundary point k = (0.5, 0, 0) to Γ. The least direct gap is 6.62 eV, at Γ. On this structure r²SCAN's gap is 4.83 eV, and its least direct gap is 4.93 eV. Here k is in the reciprocal axes of the conventional cell."]}, "run_times": {"this_calculation": ["r²SCAN single point, 3 runs (28 atoms): from 8 s to 14 s (both of those: 80 k-points) on 16 vCPUs (AMD EPYC), summing to 36 s.", "r²SCAN single point (28 atoms, 8 k-points): 7 s on 4 vCPUs (AMD EPYC).", "r²SCAN relaxation (28 atoms, 24 k-points, 5 steps): 18 s on 16 vCPUs (AMD EPYC).", "PBE0 relaxation (28 atoms, 8 k-points, 5 steps): 40 s on 16 vCPUs (AMD EPYC).", "r²SCAN single point with band energies, 3 runs (28 atoms, 24 k-points): from 6 s (bands at 10 k-points) to 21 s (bands at 74 k-points) on 16 vCPUs (AMD EPYC), summing to 40 s.", "PBE0 single point with band energies (28 atoms, 12 k-points, bands at 2 k-points): 1.8 min on 16 vCPUs (AMD EPYC).", "Together these used 65 vCPU-minutes."]}}